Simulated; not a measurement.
{"formula": "KNa2In3Cl6", "space_group": "C2/m", "property": "relaxed structure and formation energy", "method": {"name": "r²SCAN+rVV10", "program": "dft"}, "notes": ["A learned potential took the relaxation's first steps, and DFT finished it. No distortion of lower symmetry was looked for, except any that an order of spins or orbitals brings, so the crystal may be unstable against one.", "The hull is built from a list of measured and predicted phases of these elements, in the same method. Most of those were relaxed by a learned potential and then loosely by DFT, which in a few left the potential's cell as it was.", "A label such as In1 counts that element's sites, in the structure's order.", "The formation energy is relative to bcc K, bcc Na, fcc In and Cl₂ molecules.", "Our list of phases has no other structure of this formula, so none was compared.", "The gap of a halide in r²SCAN+rVV10 is typically 25 to 35% too narrow, by our tests."], "structure": {"cell": {"a": 19.178, "b": 4.158, "c": 8.713, "beta": 105.69}, "sites": [["K", "2a", 0, 0, 0], ["Na", "4i", 0.3251, 0, 0.6654], ["In", "2c", 0, 0, 0.5], ["In", "4i", 0.3356, 0, 0.1908], ["Cl", "4i", 0.1826, 0, 0.1149], ["Cl", "4i", 0.1776, 0, 0.5619], ["Cl", "4i", 0.4703, 0, 0.7394]], "relaxed_in": "r²SCAN+rVV10", "before_relaxation": {"source": "a calculated one from the Alexandria database", "space_group": "C2/m", "cell": {"a": 19.32, "b": 4.315, "c": 8.91, "beta": 104.79}, "sites": [["K", "2a", 0, 0, 0], ["Na", "4i", 0.3288, 0, 0.6623], ["In", "2c", 0, 0, 0.5], ["In", "4i", 0.3301, 0, 0.1813], ["Cl", "4i", 0.174, 0, 0.1169], ["Cl", "4i", 0.1766, 0, 0.5668], ["Cl", "4i", 0.4792, 0, 0.7399]]}}, "values": {"formation_energy_eV_per_atom": -1.546, "energy_above_hull_meV_per_atom": 71, "cohesive_energy_eV_per_atom": 3.13, "band_gap_eV": 2.86, "gap_is_direct": false, "least_direct_gap_eV": 2.97, "density_g_per_cm3": 3.19, "volume_Å3_per_atom": 27.87, "magnetic_order": "none", "dimensions_of_bonding": 3, "is_polar": false, "nearest_neighbours_Å": {"Na–Cl": 2.68, "In–Cl": 2.83, "K–Cl": 3.02}, "neighbours": {"K": "6 Cl (4 at 3.02 and 2 at 3.37 Å) [KCl₆ octahedron, uneven bonds, angles 79 to 101°]", "Na": "6 Cl (1 at 2.68, 1 at 2.73 and 4 at 2.86 Å) [NaCl₆ octahedron, angles 87 to 94°]", "In1": "6 Cl (4 at 3.10 and 2 at 3.30 Å) [InCl₆ octahedron, angles 75 to 105°]", "In2": "5 Cl (1 at 2.83, 2 at 3.05 and 2 at 3.32 Å) [1 more Cl at 3.60 Å]", "Cl1": "3 In (1 at 2.83 and 2 at 3.32 Å), 2 Na at 2.86 Å and 1 K at 3.37 Å", "Cl2": "3 Na (1 at 2.73 and 2 at 2.86 Å) and 3 In (2 at 3.05 and 1 at 3.30 Å)", "Cl3": "1 Na at 2.68 Å, 2 K at 3.02 Å and 2 In at 3.10 Å"}, "lowest_mixture_of_other_formulas": [{"formula": "KInCl3", "space_group": "P-3", "share_of_atoms": 0.417, "formation_energy_eV_per_atom": -1.758, "structure_is_by_analogy": true}, {"formula": "NaCl", "space_group": "Fm-3m", "share_of_atoms": 0.333, "formation_energy_eV_per_atom": -2.147, "structure_is_from": "the Materials Project"}, {"formula": "In7Cl9", "space_group": "Pa-3", "share_of_atoms": 0.148, "formation_energy_eV_per_atom": -1.137, "structure_is_from": "the Materials Project"}, {"formula": "In", "share_of_atoms": 0.102}], "energy_above_that_mixture_meV_per_atom": 71}, "notes_on_the_results": {"notes": ["Through its 6 Cl, Na shares edges with 4 Na and 6 In, and corners with 5 In. Through its 6 Cl, In1 shares edges with 4 Na and 2 In, and corners with 2 Na and 4 In (In–Cl–In 81°). Through its 5 Cl, In2 shares edges with 4 Na and 4 In, and corners with 4 Na and 2 In (In–Cl–In 81°). That count leaves out K.", "No moments survive from a start with parallel spins.", "The band gap is indirect, from the zone-boundary point k = (0, 0, 0.5) to the zone-boundary point k = (0.5, 0.5, 0). The least direct gap lies at a point near k = (0.92, 0.47, −0.04). Here k is in the reciprocal axes of the conventional cell."], "on_the_method": {"known_error": "On compounds with a large volume per atom in our tests, it missed measured formation enthalpies by 0.06 eV per atom and volumes by 1.7% on average. Its competing phases and elements may have used any of our builds. Put on one zero, their energies agreed within 0.13 meV per atom in nine of ten, but about one magnetic run in fifty ended in another state."}}, "run_times": {"relaxation_and_ground_state": ["The learned potential PET-MAD, first guess at the structure, which DFT may not use (12 atoms): 9 s on 4 vCPUs (AMD EPYC).", "r²SCAN+rVV10 single point (12 atoms, 36 k-points, spin-polarised): 15 s on 4 vCPUs (AMD EPYC).", "r²SCAN+rVV10 relaxation, 2 runs (12 atoms): 11 s (36 k-points, 10 steps) and 13 s (135 k-points, 2 steps) on 16 vCPUs.", "r²SCAN+rVV10 single point with band energies, 2 runs (12 atoms, 36 k-points): 6 s (bands at 35 k-points) and 11 s (bands at 66 k-points) on 16 vCPUs (Intel Xeon).", "Together these used 13 vCPU-minutes."]}}